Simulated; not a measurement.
{"formula": "C14H13N3O3", "space_group": "Cc", "property": "refractive index and optical absorption", "method": {"name": "r²SCAN+rVV10 by independent particles, moved to HSE06's gap, without excitons, local fields, phonons or spin–orbit coupling", "program": "dft", "known_error": "In our tests on three crystals of molecules or rare-gas atoms the refractive index was 6 to 9% too high, partly because their relaxed cells are denser than the measured ones."}, "notes": ["Local fields, which are strong in a molecule or a molecular ion, would lower the index most along its bonds, and can halve the birefringence, though they hardly changed a carbonate's.", "The onsets rest on HSE06's gap, which is too narrow in such crystals, and leave out excitons, which lower a real edge and so take back much of that error, or reverse it. In our two tests, that gap lay 0.3 and 0.4 eV above the measured edge of absorption.", "Coordinates of k are in the reciprocal axes of the conventional cell."], "caution": "The crystal's structure or ground state is in some doubt; see the notes after the results.", "structure": {"cell": {"a": 14.575, "b": 12.156, "c": 7.421, "beta": 115.05}, "sites": [["C", "4a", 0, 0.0246, 0], ["C", "4a", 0.0087, 0.1991, 0.8597], ["C", "4a", 0.0292, 0.2663, 0.3904], ["C", "4a", 0.0564, 0.3773, 0.4016], ["C", "4a", 0.0964, 0.0451, 0.1467], ["C", "4a", 0.1041, 0.2132, 0.013], ["C", "4a", 0.1539, 0.4088, 0.553], ["C", "4a", 0.3375, 0.0968, 0.0132], ["C", "4a", 0.3521, 0.408, 0.1842], ["C", "4a", 0.3743, 0.1975, 0.5999], ["C", "4a", 0.3984, 0.0839, 0.6171], ["C", "4a", 0.4397, 0.2701, 0.7403], ["C", "4a", 0.454, 0.396, 0.3538], ["C", "4a", 0.4895, 0.0477, 0.7638], ["H", "4a", 0.0099, 0.4615, 0.7776], ["H", "4a", 0.0806, 0.2086, 0.497], ["H", "4a", 0.1344, -0.0142, 0.2641], ["H", "4a", 0.1477, 0.2875, 0.0241], ["H", "4a", 0.1927, 0.3492, 0.6714], ["H", "4a", 0.2457, 0.1821, 0.3547], ["H", "4a", 0.2716, 0.1346, 0.8959], ["H", "4a", 0.3081, 0.4672, 0.8257], ["H", "4a", 0.3396, 0.1184, 0.1579], ["H", "4a", 0.4053, 0.1259, 0.0009], ["H", "4a", 0.4179, 0.3557, 0.7255], ["H", "4a", 0.4634, 0.4474, 1.0014], ["H", "4a", 0.4759, 0.2393, 0.2451], ["O", "4a", 0.2901, 0.2378, 0.4557], ["O", "4a", 0.3257, 0.0191, 0.4828], ["O", "4a", 0.3298, 0.3526, 0.0312], ["N", "4a", 0.1473, 0.1375, 0.1549], ["N", "4a", 0.1962, 0.4991, 0.0469], ["N", "4a", 0.2894, 0.4843, 0.2022]], "relaxed_in": "r²SCAN+rVV10", "starting_structure": "a measured one from the Crystallography Open Database"}, "values": {"refractive_index_at_long_wavelengths": 1.92, "electronic_permittivity": 3.68, "refractive_index_at_589_nm": 2.11, "refractive_index_at_589_nm_by_polarisation": {"at 17° from c": 1.63, "along b": 2.1, "at 43° from a": 2.5}, "birefringence_at_long_wavelengths": 0.59, "birefringence_at_589_nm": 0.874, "abbe_number": null, "onset_of_direct_absorption_at_1_per_μm_eV": 2.67, "onset_above_band_gap_eV": 0.03, "onset_of_direct_absorption_at_10_per_μm_eV": 2.69, "direct_absorption_at_589_nm_per_μm": 0, "efficiency_of_an_ideal_solar_cell_0.5_μm_thick_by_direct_absorption_percent": 7.7}, "ground_state": {"method": "r²SCAN+rVV10", "program": "dft", "energy_above_hull_meV_per_atom": 256, "magnetic_order": "none"}, "notes_on_the_results": {"notes": ["Every transition is moved up by 0.72 eV, which makes the least direct gap 2.67 eV, as in HSE06. The band gap in HSE06 is 2.64 eV, and without phonons nothing is absorbed between the two.", "The transition across r²SCAN+rVV10's least direct gap, at a point near k = (0.44, 0, −0.11), is weak: its Kane energy 2|p|²/m is 0.25 eV, as a mean over polarisations. The first transition at that point whose mean Kane energy is 1 eV or more lies 1.19 eV higher. But absorption is strong just above that gap, so the transition across the least direct gap doesn't describe the edge.", "Some polarisation reaches 1 per μm at 2.67 eV, and at 2.86 eV all of them do, a spread of 0.19 eV. The first polarisation lies along b and the last at 11° from c, 90° apart.", "Up to 10 eV, the mean ε₂, smoothed by 0.1 eV, has 6 peaks, of which the lowest in energy and the most prominent are 5.1 at 2.9 eV, 3.6 at 3.9 eV, 4.4 at 5.1 eV and 4.0 at 5.9 eV.", "The mean index rises by 0.3875 from 656 to 486 nm, for an Abbe number of 2.9, which doesn't count, since the crystal absorbs at or near those wavelengths.", "Sunlight (AM1.5G) offers 4.6 mA/cm² above the band gap of 2.64 eV, of which a film 500 nm thick on a mirror, with no reflection at its front, absorbs 3.6. With only the radiative loss of a perfect absorber with that gap, a film's efficiency would be 7.7%.", "The remaining notes are on the crystal's structure and ground state.", "Its volume ends 7% smaller than in the measured structure from which it began. The calculation leaves out thermal and zero-point expansion.", "In our tests on crystals of molecules, so narrow a gap in r²SCAN+rVV10 was typically 25 to 40% narrower than HSE06's, which may itself be too narrow."]}, "run_times": {"this_property": ["HSE06 single point with band energies (66 atoms, 18 k-points, bands at 6 k-points): 78 s on 32 vCPUs (Intel Xeon).", "r²SCAN+rVV10 single point with independent-particle optics (66 atoms, 32 k-points, 16-point k-mesh for the optics, 253 bands, k·p interpolation between the k-points): 48 s on 16 vCPUs (Intel Xeon).", "r²SCAN+rVV10 single point with independent-particle optics (66 atoms, 32 k-points, 1 k-point for the optics, 84 empty bands): 38 s on 16 vCPUs (Intel Xeon).", "Together these used 65 vCPU-minutes."]}}